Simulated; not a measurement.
{"formula": "LaCrSe3", "space_group": "Pnma", "property": "refractive index and optical absorption", "method": {"name": "r²SCAN by independent particles, moved to HSE06's gap, without excitons, local fields, phonons or spin–orbit coupling", "program": "dft", "known_error": "We have no test on magnets, and in our tests on 54 other crystals with direct gaps over 1.2 eV, it missed the refractive index measured below the gap by 3% on average."}, "notes": ["In a magnet one shift for all transitions is crude, and those within an ion's own shell, which colour many such crystals, are missing. r²SCAN misplaces the f levels of La, so the transitions from or to them are unreliable.", "HSE06 can open a false gap in a magnetic chalcogenide, pnictide or intermetallic compound of V, Cr, Fe, Co or Ni that is really a metal, or make a real gap far too wide: in one of our tests three times the measured one.", "The onsets share the error of HSE06's gap. In our tests on 44 magnetic insulators of 3d metals, HSE06 missed the measured gap, mostly an edge of absorption, by 0.7 eV on average, and was usually too wide.", "The remaining notes are on the crystal's structure and ground state.", "r²SCAN can choose the wrong magnetic order, or give one to a crystal that really has none."], "caution": "Some of these results are doubtful; see the notes after them.", "values": {"refractive_index_at_long_wavelengths": 3.33, "electronic_permittivity": 11.1, "refractive_index_at_589_nm": 3.69, "refractive_index_at_589_nm_by_polarisation": {"along a": 3.73, "along b": 3.59, "along c": 3.77}, "birefringence_at_long_wavelengths": 0.255, "birefringence_at_589_nm": 0.236, "abbe_number": null, "onset_of_direct_absorption_at_1_per_μm_eV": 1.3, "onset_above_band_gap_eV": 0.71, "onset_of_direct_absorption_at_10_per_μm_eV": 1.65, "direct_absorption_at_589_nm_per_μm": 19, "efficiency_of_an_ideal_solar_cell_0.5_μm_thick_by_direct_absorption_percent": 12.0}, "structure": {"cell": {"a": 8.256, "b": 3.997, "c": 13.824}, "sites": [["La", "4c", 0.091, 0.25, 0.1717], ["Cr", "4c", 0.3394, 0.25, 0.9482], ["Se", "4c", 0.1931, 0.25, 0.788], ["Se", "4c", 0.3396, 0.25, 0.5054], ["Se", "4c", 0.487, 0.25, 0.1066]], "relaxed_in": "r²SCAN", "starting_structure": "a calculated one from the Materials Project"}, "ground_state": {"method": "r²SCAN", "program": "dft", "energy_above_hull_meV_per_atom": 0, "magnetic_order": "antiferromagnetic"}, "notes_on_the_results": {"notes": ["Every transition is moved up by 0.26 eV, which makes the least direct gap 0.60 eV, as in HSE06. That is also its band gap.", "The transition across r²SCAN's least direct gap is forbidden or nearly so: its Kane energy 2|p|²/m is under 0.01 eV. The first transition at that point whose mean Kane energy is 1 eV or more lies 0.81 eV higher.", "Direct absorption that is under 1 per μm, but can still matter in a thick piece, begins at the least direct gap of 0.60 eV.", "Some polarisation reaches 1 per μm at 1.19 eV, and at 1.40 eV all of them do, a spread of 0.21 eV. By axis, it is first reached at 1.39 eV along a, 1.35 eV along b and 1.19 eV along c.", "Up to 8 eV, the mean ε₂, smoothed, has a peak of 10 at 4.1 eV.", "Light of 589 nm lies above the direct gap, so the index there is the real part of a complex one, which we haven't tested and which can change fast with the wavelength. The mean index doesn't rise from 656 nm to 486, where it is 3.69 and 3.46, so it has no Abbe number.", "Sunlight (AM1.5G) offers 62.3 mA/cm² above the band gap of 0.60 eV, of which a film 500 nm thick on a mirror, with no reflection at its front, absorbs 41.1. With only the radiative loss of a perfect absorber with that gap, a film's efficiency would be 12.0%.", "The order of its spins splits polarisations that the given structure makes alike, so the spread of the onsets is unsure, and the birefringence may owe something to that order.", "The remaining notes are on the crystal's structure and ground state.", "Without a U, the gap in r²SCAN of a compound with moments on an open d shell can be several times too narrow."]}, "run_times": {"this_property": ["HSE06 single point with band energies (40 atoms, 5 k-points, bands at 2 k-points, spin-polarised): 62 s on 32 vCPUs (AMD EPYC).", "PBEsol+U single point, 6 runs (40 atoms, 4 k-points, spin-polarised): 23 to 95 s each on 4 vCPUs, summing to 3.8 min.", "PBEsol+U search for the lowest filling of the orbitals (40 atoms, 4 k-points, spin-polarised, light settings): 3.0 min on 4 vCPUs (Intel Xeon 6975P-C).", "HSE06 single point with band energies (40 atoms, 5 k-points, bands at 2 k-points, spin-polarised): 14 min on 32 vCPUs (AMD EPYC).", "r²SCAN single point with independent-particle optics (40 atoms, 48 k-points, 305 empty bands, spin-polarised): 76 min on 32 vCPUs (AMD EPYC).", "r²SCAN single point with independent-particle optics (40 atoms, 48 k-points, 1 k-point for the optics, 185 empty bands, spin-polarised): 1.7 min on 16 vCPUs (AMD EPYC).", "Together these used 49 vCPU-hours."]}}